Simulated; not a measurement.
{"formula": "Mg2Pb", "space_group": "Fm-3m", "property": "the gap and the moments in a hybrid functional", "method": {"name": "a hybrid functional, starting from the crystal as relaxed in r²SCAN", "program": "dft", "settings": {"hybrid": "r2SCANh"}, "run_in": "r²SCANh", "as_run": ["The DFT code calculated the crystal as relaxed in r²SCAN, with no atom moved, in r²SCANh, which has 10% exact exchange at every range, with the rest of exchange and correlation from r²SCAN."], "in_general": "Bands and any moments are made self-consistent in the hybrid from the ground state's magnetic order, with atoms held and without spin–orbit coupling. The less a crystal screens, the more exact exchange it needs. In our tests against 125 nonmagnetic solids' measured gaps, HSE06 was mostly nearer where PBE0 gave under 5 eV, which averaged 0.5 too wide. PBE0 was nearer above. Beyond 6.5 eV both fell short. The DFT code gives the levels and the moments, and our own scripts find the band edges among them.", "caveats": ["Spin–orbit coupling, which is left out, may narrow or close this gap. In our tests on 186 insulators with lead, pooled over methods from PBE and r²SCAN to hybrids and G₀W₀, it took 0.3 eV off the gap in the median, and up to 1.4."]}, "notes": ["The DFT code calculated the crystal as relaxed in r²SCAN, with no atom moved, in r²SCANh, which has 10% exact exchange at every range, with the rest of exchange and correlation from r²SCAN."], "structure": {"cell": {"a": 6.828}, "sites": [["Mg", "8c", 0.25, 0.25, 0.25], ["Pb", "4a", 0, 0, 0]], "relaxed_in": "r²SCAN", "starting_structure": "a measured one from the Crystallography Open Database"}, "values": {"band_gap_by_r²SCANh_in_eV": 0.58}, "notes_on_the_results": {"notes": ["Band gap (r²SCANh): 0.58 eV, indirect, from Γ to X. The least direct gap is 0.98 eV, at Γ. Spin–orbit coupling, which is left out, may narrow or close this gap. In our tests on 186 insulators with lead, pooled over methods from PBE and r²SCAN to hybrids and G₀W₀, it took 0.3 eV off the gap in the median, and up to 1.4. r²SCAN's own gap is 0.26 eV, and its least direct gap is 0.67 eV."]}, "run_times": {"this_calculation": ["r²SCANh single point (3 atoms, 6×6×6 k-mesh): 18 s on 16 vCPUs (Intel Xeon).", "r²SCANh single point with band energies, 2 runs (3 atoms, 6×6×6 k-mesh, bands at 2 k-points): 9 to 46 s each on 16 vCPUs (Intel Xeon).", "Together these used 19 vCPU-minutes."]}}